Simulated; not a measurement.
{"formula": "CsNaGe2", "space_group": "P2_1/c", "property": "spin–orbit splittings at the band edges", "method": {"name": "r²SCAN with spin–orbit coupling", "program": "dft", "known_error": "In our tests on 11 semiconductors with no atom heavier than tellurium, r²SCAN's split-off energies were typically 5% under the measured ones (in Carrier and Wei, arXiv:cond-mat/0403409), while its gaps are usually too narrow, and its spin splittings have had only one test against measurement (Sakano et al., arXiv:1205.3005)."}, "notes": ["The bands, and so the gap, were made self-consistent with spin–orbit coupling, with no atom moved.", "The crystal has an inversion, which with time reversal keeps every level twofold, so no band's spins are split.", "Coordinates of k are in the reciprocal axes of the conventional cell.", "The remaining notes are on the crystal's structure and ground state.", "The gap in r²SCAN is typically 20 to 30% too narrow, by our tests."], "values": {"r²SCAN_gap_without_the_coupling_eV": 1.38, "r²SCAN_gap_with_the_coupling_eV": 1.38, "valence_top_at": "zone-boundary point k = (0.5, 0, 0)", "conduction_bottom_at": "zone-boundary point k = (0.5, 0, 0)", "valence_spin_splitting_meV": 0, "valence_spin_splitting_coefficient_α_eV_Å": 0, "conduction_spin_splitting_meV": 0, "conduction_spin_splitting_coefficient_α_eV_Å": 0}, "structure": {"cell": {"a": 8.519, "b": 9.766, "c": 13.372, "beta": 111.51}, "sites": [["Cs", "4e", 0.0075, 0.0187, 0.2772], ["Cs", "4e", 0.1517, 0.2052, 0.0339], ["Na", "4e", 0.4456, 0.6016, 0.8978], ["Na", "4e", 0.4513, 0.5351, 0.3143], ["Ge", "4e", 0.2672, 0.5988, 0.0595], ["Ge", "4e", 0.288, 0.6917, 0.6729], ["Ge", "4e", 0.3148, 0.6645, 0.4907], ["Ge", "4e", 0.4413, 0.222, 0.3539]], "relaxed_in": "r²SCAN", "starting_structure": "a calculated one from the Materials Project"}, "ground_state": {"method": "r²SCAN", "program": "dft", "energy_above_hull_meV_per_atom": 0, "magnetic_order": "none"}, "notes_on_the_results": {"notes": ["Without the coupling, neither edge is a threefold level that lies clear of the other bands, so no split-off energy is given."]}, "run_times": {"this_property": ["r²SCAN+SOC single point with band energies (32 atoms, 12 k-points, with a search for the band edges over many further k-points): 52 s on 16 vCPUs (AMD EPYC)."]}}